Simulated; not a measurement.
{"formula": "Pd2PtAg5", "space_group": "Pbam", "property": "optical response and colour of a metal", "method": {"name": "r²SCAN", "program": "dft", "known_error": "In our tests on 21 metals, its reflectance near 633 nm missed the measured one by 4 percentage points in the median, but by 19 to 28 in copper, TiN and AuAl₂, and in an earlier test by 38 in VN."}, "notes": ["The spectrum is that of independent particles, without local fields or spin–orbit coupling. The free electrons' damping isn't calculated, but taken as 0.1 eV. The transitions between bands are smeared by 0.1 eV, and their lifetimes, which would smooth peaks and dips, are left out.", "A reflectance is a flat surface's at normal incidence, and the colour is that of its mirror reflection in daylight. They and ε are means over polarisations. The film is free-standing and has that mean ε, and the sunlight is AM1.5G. The sphere is far smaller than the wavelength, and a value for a range is a mean over photon energy.", "r²SCAN puts the filled d bands of Ag too high, so any transitions from them begin too low, in a true metal by some tenths of an eV.", "The lowest plasmon is taken as the first energy at which ε₁ rises through zero with an ε₂ under 2, or under 5 if that zero is sharp."], "structure": {"cell": {"a": 5.673, "b": 11.345, "c": 4.055}, "sites": [["Pd", "4g", 0.2492, 0.1234, 0], ["Pt", "2b", 0, 0, 0.5], ["Ag", "2d", 0, 0.5, 0.5], ["Ag", "4g", 0.2523, 0.3756, 0], ["Ag", "4h", -0.0035, 0.7518, 0.5]], "relaxed_in": "r²SCAN", "starting_structure": "a calculated one from the Alexandria database"}, "values": {"unscreened_plasma_energy_of_free_electrons_eV": 5.14, "least_unscreened_plasma_energy_over_polarisations_eV": 4.74, "polarisation_of_plasmon_and_onset": "along a", "lowest_plasmon_eV": null, "interband_onset_eV": null, "reflectance_percent": {"450 nm": 50, "550 nm": 55, "633 nm": 60, "650 nm": 61}, "permittivity_at_633_nm": {"ε1": -7.0, "ε2": 14}, "interband_ε2": {"0.5 eV": 98, "0.75 eV": 35, "1 eV": 25, "1.25 eV": 20, "1.5 eV": 17, "2 eV": 13, "3 eV": 11, "5 eV": 4.3}, "plasmonic_quality_−ε1/ε2_at_633_nm": 0.51, "colour_CIELAB": {"L*": 79, "a*": 2, "b*": 6, "C*": 6}, "sunlight_absorbed_by_an_opaque_piece_percent": 34, "daylight_through_a_10_nm_film_percent": 33, "width_of_hyperbolic_range_eV": 0.0, "absorption_of_a_small_sphere_in_water_um2_per_um3": {"400 to 700 nm": 22, "700 to 1350 nm": 5.5}, "mean_interband_ε2_from_800_to_2500_nm": 32}, "ground_state": {"method": "r²SCAN", "program": "dft", "energy_above_hull_meV_per_atom": 26, "magnetic_order": "none"}, "notes_on_the_results": {"notes": ["The free electrons' plasma energy is 5.14 eV (5.5 along a, 5.2 along b and 4.7 along c). The plasmon is given for light polarised along a, where the crystal conducts best. That polarisation's ε₁ first rises through zero at 6.89 eV, but with an ε₂ of 2.7 that is too damped to count as a plasmon. With such a loss a zero counts only if its width is under a fifth of its energy, and this one's width is more than that energy. That polarisation has no plasmon up to 24 eV.", "For light polarised along a, the ε₂ of the transitions between bands is already over 1 at 0.3 eV, the lowest energy that is looked at, so no onset is given.", "The absorption of a small sphere of it in water has no strong, clear peak between 0.5 and 5 eV, but rises to 104 μm² per μm³ by 5 eV. The sphere's plasmon needs ε₁ near −3.5 and a small ε₂.", "From 6.52 eV to 6.89 eV, ε₁ is negative for one polarisation and positive for another. But to count as hyperbolic it has to be larger in size than ε₂ in both, and no such range is 0.05 eV wide. Within that stretch it comes nearest at 6.70 eV, where ε is −0.14 + 2.8i along a, 0.05 + 2.8i along b and 0.14 + 2.8i along c."]}, "run_times": {"this_property": ["r²SCAN single point with independent-particle optics (16 atoms, 240 k-points, 120-point k-mesh for the optics, 260 bands, k·p interpolation between the k-points): 6.1 min on 4 vCPUs (Intel Xeon)."]}}